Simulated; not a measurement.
{"formula": "HgCdCl4", "space_group": "C2/m", "property": "spin–orbit splittings at the band edges", "method": {"name": "r²SCAN with spin–orbit coupling", "program": "dft", "known_error": "In our tests on 11 semiconductors with no atom heavier than tellurium, r²SCAN's split-off energies were typically 5% under the measured ones (in Carrier and Wei, arXiv:cond-mat/0403409), while its gaps are usually too narrow, and its spin splittings have had only one test against measurement (Sakano et al., arXiv:1205.3005)."}, "notes": ["The bands, and so the gap, were made self-consistent with spin–orbit coupling, with no atom moved.", "The crystal has an inversion, which with time reversal keeps every level twofold, so no band's spins are split.", "Coordinates of k are in the reciprocal axes of the conventional cell.", "The remaining notes are on the crystal's structure and ground state.", "The gap of a halide in r²SCAN+rVV10 is typically 25 to 35% too narrow, by our tests."], "structure": {"cell": {"a": 13.402, "b": 3.858, "c": 6.7, "beta": 119.94}, "sites": [["Hg", "2a", 0, 0, 0], ["Cd", "2d", 0, 0.5, 0.5], ["Cl", "4i", 0.1246, 0, 0.4635], ["Cl", "4i", 0.3746, 0, 0.0464]], "relaxed_in": "r²SCAN+rVV10", "starting_structure": "a calculated one from the Alexandria database"}, "values": {"r²SCAN_gap_without_the_coupling_eV": 2.83, "r²SCAN_gap_with_the_coupling_eV": 2.79, "valence_top_at": "zone-boundary point k = (1, 0, 0)", "conduction_bottom_at": "Γ", "valence_spin_splitting_meV": 0, "valence_spin_splitting_coefficient_α_eV_Å": 0, "conduction_spin_splitting_meV": 0, "conduction_spin_splitting_coefficient_α_eV_Å": 0}, "ground_state": {"method": "r²SCAN+rVV10", "program": "dft", "energy_above_hull_meV_per_atom": 16, "magnetic_order": "none"}, "notes_on_the_results": {"notes": ["Without the coupling, neither edge is a threefold level that lies clear of the other bands, so no split-off energy is given.", "The remaining notes are on the crystal's structure and ground state.", "The crystal's relaxation began in space group P2_1/c with 12 atoms in the primitive cell, and ended within 0.03 Å of the higher symmetry of space group C2/m."]}, "run_times": {"this_property": ["r²SCAN single point, 2 runs (6 atoms): 10 s (60 k-points) and 19 s (240 k-points) on 4 vCPUs (Intel Xeon).", "r²SCAN single point with band energies, 2 runs (6 atoms, 60 k-points): 10 s (bands at 20 k-points) and 21 s (bands at 125 k-points) on 4 vCPUs (Intel Xeon).", "r²SCAN+SOC single point with band energies (6 atoms, 60 k-points, with a search for the band edges over many further k-points): 8 s on 16 vCPUs (Intel Xeon).", "Together these used 6.1 vCPU-minutes."]}}